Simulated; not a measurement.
{"formula": "La3Co2Si2N3", "space_group": "I4/mmm", "property": "Bader charges", "method": {"name": "r²SCAN, with Bader's analysis of the density", "program": "our DFT code", "known_error": "In our tests on over 100 crystals, our DFT code's and VASP's mean charges of an element differed by 0.01 e in the median, and by about 0.3 e at most, in perchlorates, where our DFT code's match a calculation with all the electrons."}, "notes": ["Sites are numbered by element in the order of the structure's list, and are given only where an element's atoms differ by 0.05 e or more.", "A Bader charge is not an oxidation state: in a salt it's usually smaller, and in an alloy it also counts how the atoms share the space.", "Our own script averages the atoms' charges, and gives any maximum of the density on a bond between two like atoms of a non-metal or metalloid to those atoms.", "Electrons between the atoms, as in an electride, count as an atom's unless the density has a maximum there."], "values": {"mean_charges_e": {"La": 1.78, "Co": -0.62, "Si": 0.91, "N": -1.97}, "charges_of_unlike_sites_e": {"La1": 1.82, "La2": 1.76, "N1": -1.82, "N2": -2.05}, "mean_basin_volumes_Å3": {"La": 19.8, "Co": 14.1, "Si": 10.8, "N": 16.3}}, "structure": {"cell": {"a": 3.81, "c": 21.779}, "sites": [["La", "2a", 0, 0, 0], ["La", "4e", 0, 0, 0.3787], ["Co", "4d", 0, 0.5, 0.25], ["Si", "4e", 0, 0, 0.1959], ["N", "2b", 0, 0, 0.5], ["N", "4e", 0, 0, 0.1145]], "relaxed_in": "r²SCAN", "starting_structure": "a calculated one, made by putting other elements into a structure from the Materials Project or the Crystallography Open Database and relaxing it with the learned potential PET-OMat"}, "ground_state": {"method": "r²SCAN", "program": "our DFT code", "energy_above_hull_meV_per_atom": 0, "magnetic_order": "none"}, "run_times": {"this_property": ["Our DFT code, r²SCAN single point with Bader charges (10 atoms, 675 k-points): 37 s on 4 vCPUs (AMD EPYC)."]}}